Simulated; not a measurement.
{"property": "capture of carriers at a defect's level", "host": "4H-SiC", "formula": "SiC", "space_group": "P6_3mc", "defect": "B on a site of Si next to F on a site of C", "symbol": "B_Si–F_C", "level": "(+2/+1)", "lies_on": "the hexagonal site of Si and the quasi-cubic site of C", "series": ["Capture at the levels of B_Si–F_C in 4H-SiC", "Capture at the (+2/+1) level of B_Si in 4H-SiC, alone and with a neighbouring defect", "Capture at the (+2/+1) level of F_C in 4H-SiC, alone and with a neighbouring defect"], "method": "Every value is calculated by DFT, and not measured, in our plane-wave PAW DFT code. Each is under its method's name: the screened hybrid HSE06; DD-r²SCAN, which is r²SCAN with a share of 1/ε∞ = 0.151 of unscreened exact exchange; the middle-range hybrid HISS; or plain r²SCAN, whose gap is too narrow. The cell has 160 sites, on r²SCAN's lattice, with a shifted 2×2×2 k-mesh and smooth cutoffs centred on 510 eV (HSE06 and HISS) and 570 eV (DD-r²SCAN and r²SCAN). Each charge's start came from a search of many sites, shapes and spins in r²SCAN and HSE06, on an earlier build. HSE06 relaxed those starts. To find two states that a downhill path joins, one charge's structure is then given the other charge and relaxed. Each method relaxed both states at those spins, and followed each along the line through the minima, with closed shells kept unpolarised. Lower electronic states were searched for at both minima's structures, and not at the other points. The points take a looser SCF tolerance than the default, which moved a test's energy by under 0.2 meV. Where the carrier leaves its orbital on the defect, the difference of the two curves is extended as a straight line. Levels have Kumagai and Oba's correction (Phys. Rev. B 89, 195205), and count from that method's own band edges. The ions beyond the cell are added, as a second vibration that a point charge displaces, to the relaxation energies, Huang–Rhys factors, light, barriers and cross-sections. Cross-sections follow Alkauskas, Yan and Van de Walle (Phys. Rev. B 90, 075202), on each method's anharmonic curves. All take HSE06's electron–phonon coupling with the bands within 26 meV of the edge, uncorrected for the cell's charge, and a point charge's Sommerfeld factor at HSE06's harmonic mean mass. That analysis is by our own code. There is no spin–orbit coupling, dispersion term, vibrational entropy or narrowing of the gap by vibrations.", "lab_check": {"result": "This kind missed most of the marks that were set before it was compared with measurements. Only its levels passed. The figures are HSE06's, mostly for Si, Ge and GaN, and no gate oxide or silicon nitride was checked.", "levels": "Passed in HSE06 and DD-r²SCAN, and missed in the other two. 55 of 57 were found, and missed by 0.13 eV on average (10% of the gap), and by up to 0.67. DD-r²SCAN's missed by 0.13, HISS's by 0.18 and r²SCAN's by 0.28. Differences within a host missed by 0.14 eV, which is 90% of their mean size, though those over 0.2 eV had the right sign in 93% of pairs. The only three in oxides (Ga₂O₃ and ZnO) were all about 0.4 eV too shallow (34 to 71% of their depth). HSE06's gaps of GaN and AlN are 8% too narrow, and the other hybrids' 5 to 16% too wide. Oxides' gaps may be further off.", "relaxation_energies": "Missed. 20 were too large by 0.17 eV on average (53% of the measured mean), as an offset and not a factor, and the other hybrids' were larger still. In GaN about 0.07 eV of that comes from how the measured ones are defined. Changes within a host were good to 28%, and those over 0.1 eV had the right sign in 96% of pairs. Ten phonon energies were 37% too low, largely as they leave out the ions beyond the cell.", "light": "Missed. All 16 energies were too low, by 0.45 eV on average (17%; DD-r²SCAN's missed by 12% and HISS's by 11%) and by up to 1.3 in ZnO, though changes over 0.2 eV within a host all had the right sign. Ten widths in GaN were within 11% on average, but their order was unreliable.", "cross_sections": "Missed badly. 30 of 44 got a value. The 16 that release under three times their relaxation energy were off by a median factor of 10, and by up to 10⁵. The other 14 were off by a median factor of about 6,000, and by up to 10¹⁰ or more, nearly all too low, as were all 7 at attractive centres.", "barriers": "Missed. The cross-sections' own had a value for only 11, which missed by 0.02 eV on average, or as much as their size. Of the 16 classical barriers on the curves, 8 were under 0.1 eV, and the rest were 0.12 to 2.3 eV. So a high barrier or a small cross-section here doesn't show that the real capture is slow."}, "known_error": "A random sample, of 69 levels of 25 defects, was repeated in HSE06 in a cell about twice as large, at one k-point. In gaps over 2 eV the levels moved by 0.3% of the gap on average, the relaxation energies by 1.5% of their mean and the barriers by 5% of theirs. In narrower gaps those were 1.3%, 7% and 27%, the last mostly in a few cases. Cross-sections typically moved under twofold, but at worst by over 10⁵ (in Ge). By the later, fuller set of those repeats, about one in nine distances between the minima, and one in seven Huang–Rhys factors, moved by 10% or more. Searching 26 crossings in all coordinates changed their barriers by about 20% of their mean, and lowered 5 by over 0.1 eV. In a small cell, VASP's HSE06 repeated 172 sums of the two relaxation energies to 0.3% of their mean in the wider gaps, and to 0.5% in the narrower. In one more it ended in another electronic state, and was 55% higher. A barrier that rests on an extended curve is rough. Searching 61 defects again, with three times the random moves, found a lower state at 7 of their 183 stable charges (4%).", "definitions": "Q is the mass-weighted distance along the straight line from the higher charge's minimum (x = 0) to the lower's (x = 1). A charge's relaxation energy is its energy at the other's structure above its own minimum. Its phonon energy is from the cell's curvature along Q about that minimum, and its Huang–Rhys factor counts the phonons in its relaxation. A barrier on the curves is the least classical energy at which the two states meet, with the carrier at its band's edge. Tunnelling or a crossing off the line can make a real activation energy far lower, and a repulsive centre's field adds to it. Marcus's is (released − λ)²/4λ, for the mean relaxation energy λ, where the two are within twofold. A capture is inverted if it releases more than the final charge's relaxation energy. Light's energies are vertical ones, between the level and that band's edge. They're given where they lie in the gap and both charges keep the carrier on the defect, and don't show that it glows. A width is at half height, for a Gaussian. It takes one vibration along the line for all those in the cell, and so is narrower than they would give wherever soft and stiff ones both take part. A cross-section is for direct capture by many phonons alone, into one final structure, and is the coefficient over √(3kT/m), with the density-of-states mass. It leaves out capture through excited or hydrogen-like states, other vibrations, Auger capture and light, so a real one can be far larger. The carrier is taken to be in its band, though many oxides trap holes by themselves. A host's atom between the sites, with an empty site beside it, has sometimes just swung aside by about 1 Å, with its bonds whole. A small v is a vacancy.", "notes_with_values_in_HSE06_unless_they_name_another_method": ["Some of these results are doubtful; see the notes after them."], "band_gap_eV": {"HSE06": 3.14, "DD-r²SCAN": 3.5, "HISS": 3.68, "r²SCAN": 2.61}, "level_above_valence_band_eV": {"HSE06": 1.76, "DD-r²SCAN": 1.85, "HISS": 2.13, "r²SCAN": 1.3}, "distance_between_the_minima_u½Å": {"HSE06": 3.25, "DD-r²SCAN": 3.44, "HISS": 3.49, "r²SCAN": 3.19}, "longest_move_of_an_atom_Å": {"HSE06": 0.64, "DD-r²SCAN": 0.67, "HISS": 0.69, "r²SCAN": 0.62}, "part_of_each_relaxation_energy_from_ions_beyond_the_cell_eV": 0.09, "states": [{"charge": 2, "net_spin_μB": 0, "structure_in_HSE06": "One F lies 0.35 Å from a 4-fold site of C, with 2 Si at 1.90 to 1.91 Å. One B lies 0.49 Å from a 4-fold site of Si, with 3 C at 1.63 to 1.64 Å. Those two atoms are 2.65 Å apart.", "relaxation_energy_eV": {"HSE06": 0.63, "DD-r²SCAN": 0.73, "HISS": 0.81, "r²SCAN": 0.59}, "phonon_energy_meV": {"HSE06": 31, "DD-r²SCAN": 32, "HISS": 33, "r²SCAN": 30}, "Huang_Rhys_factor": {"HSE06": 18.0, "DD-r²SCAN": 21.0, "HISS": 23.0, "r²SCAN": 18.0}}, {"charge": 1, "net_spin_μB": 1, "structure_in_HSE06": "One F lies 0.52 Å from a 4-fold site of C, with 2 Si at 1.83 to 1.85 Å. One B lies 0.47 Å from a 4-fold site of Si, with 3 C at 1.63 to 1.64 Å. Those two atoms are 2.60 Å apart.", "relaxation_energy_eV": {"HSE06": 0.45, "DD-r²SCAN": 0.57, "HISS": 0.58, "r²SCAN": 0.45}, "phonon_energy_meV": {"HSE06": 38, "DD-r²SCAN": 40, "HISS": 41, "r²SCAN": 38}, "Huang_Rhys_factor": {"HSE06": 10.0, "DD-r²SCAN": 13.0, "HISS": 13.0, "r²SCAN": 10.0}}], "electron_capture": {"reaction": "B_Si–F_C(+2) + e⁻ → B_Si–F_C(+1)", "centre": "attractive", "energy_released_eV": {"HSE06": 1.38, "DD-r²SCAN": 1.65, "HISS": 1.55, "r²SCAN": 1.31}, "barrier_on_the_curves_eV": {"HSE06": "not found, as the level stops moving", "DD-r²SCAN": "not found, as the level stops moving", "HISS": "not found, as the level stops moving", "r²SCAN": "not found, as the level stops moving"}, "Marcus's_barrier_eV": {"HSE06": 0.33, "DD-r²SCAN": 0.39, "HISS": 0.26, "r²SCAN": 0.29}, "emitted_light_eV": {"HSE06": 0.93, "DD-r²SCAN": 1.08, "HISS": 0.97, "r²SCAN": 0.85}, "absorbed_light_that_frees_the_carrier_eV": {"HSE06": 2.0, "DD-r²SCAN": 2.38, "HISS": 2.36, "r²SCAN": 1.9}, "no_cross_section": "The curves give none."}, "hole_capture": {"reaction": "B_Si–F_C(+1) + h⁺ → B_Si–F_C(+2)", "centre": "repulsive", "energy_released_eV": {"HSE06": 1.76, "DD-r²SCAN": 1.85, "HISS": 2.13, "r²SCAN": 1.3}, "Marcus's_barrier_eV": {"HSE06": 0.7, "DD-r²SCAN": 0.56, "HISS": 0.73, "r²SCAN": 0.29}, "emitted_light_eV": {"HSE06": 1.14, "DD-r²SCAN": 1.13, "HISS": 1.32, "r²SCAN": 0.71}, "its_width_at_0_K_eV": {"HSE06": 0.33, "DD-r²SCAN": 0.34, "HISS": 0.35, "r²SCAN": 0.32}, "absorbed_light_that_frees_the_carrier_eV": {"HSE06": 2.21, "DD-r²SCAN": 2.42, "HISS": 2.71, "r²SCAN": 1.75}, "doubts_on_the_cross_section": "With the coupling at B_Si–F_C(+1) instead, HSE06 gives under 1e-24 cm².", "direct_multiphonon_cross_section_at_300_K_cm²": {"HSE06": 1.2e-23, "DD-r²SCAN": 2.4e-23, "HISS": "under 1e-24", "r²SCAN": 2.4e-20}, "in_HSE06": {"coupling_eV_per_u½Å": 0.016, "coupling_taken_at": "B_Si–F_C(+2)", "Sommerfeld_factor_at_300_K": 0.0028, "coefficient_at_300_K_cm³_per_s": 1.1e-16, "cross_section_cm²": {"150 K": 1.1e-24, "450 K": 6.2e-23}, "its_activation_energy_near_300_K_eV": 0.1}}, "agreement_between_methods": {"the_level_lies": {"in the gap's upper half": "HSE06, DD-r²SCAN and HISS", "in the gap's lower half": "r²SCAN"}, "the_electron's_capture_is": {"inverted": "HSE06, DD-r²SCAN, HISS and r²SCAN"}, "the_hole's_capture_is": {"inverted": "HSE06, DD-r²SCAN, HISS and r²SCAN"}, "range_of_λ_among_the_hybrids_as_percent_of_its_mean": 25}, "atoms_in_HSE06": {"orbital_that_takes_the_carrier": "By Löwdin's projections at x = 0.5 and one k-point, which can make like atoms differ, it has 32% on Si1 (mostly p), 10% on Si3 (mostly p), 8% on Si2 (mostly p) and 7% on B1 (mostly p), and 9% on the half of the atoms that is furthest from the defect.", "bonds_and_near_distances_that_change_most_Å_from_+2_to_+1": ["Si1–F1 1.896 → 2.566", "Si3–F1 2.505 → 1.848", "Si2–F1 1.909 → 1.825", "Si4–C4 1.935 → 1.887", "Si5–C5 1.938 → 1.897", "Si3–C6 1.803 → 1.838"], "columns": "atom | place at x = 0, in Å from the defect's middle | move to x = 1, in Å | moments at x = 0 and 1, in μB | Bader charges likewise", "nearest_atoms": ["F1 | 1.11 -0.64 -0.33 | 0.02 0.47 -0.42 | 0.00 0.07 | -0.94 -0.98", "B1 | -1.11 0.64 0.33 | 0.01 -0.02 0.00 | 0.00 0.03 | 1.89 1.87", "C1 | -2.15 -0.38 -0.39 | 0.00 -0.01 0.01 | 0.00 0.01 | -2.73 -2.74", "C2 | -0.74 2.05 -0.39 | 0.01 0.00 0.00 | 0.00 0.00 | -2.73 -2.73", "C3 | -0.77 0.45 1.93 | 0.00 -0.01 0.00 | 0.00 0.01 | -2.72 -2.73", "Si1 | 0.86 -2.43 0.24 | -0.04 -0.07 0.02 | 0.00 0.37 | 2.91 2.36", "Si2 | 2.55 0.47 0.24 | -0.01 0.04 -0.06 | 0.00 0.04 | 2.90 2.91", "Si3 | 0.84 -0.48 -2.82 | 0.03 0.03 0.26 | 0.00 0.03 | 2.82 2.92", "C4 | -0.69 -3.10 -0.47 | -0.04 -0.07 0.01 | 0.00 0.04 | -2.84 -2.88", "C5 | 2.34 2.15 -0.47 | 0.04 0.06 0.00 | 0.00 0.00 | -2.84 -2.87", "C6 | -0.72 -1.37 -2.97 | 0.04 0.02 0.04 | 0.00 0.01 | -2.86 -2.85", "Si4 | -0.71 -4.92 0.18 | -0.01 -0.02 0.00 | 0.00 0.03 | 2.84 2.85", "Si5 | 3.92 3.08 0.18 | 0.01 0.02 0.00 | 0.00 0.00 | 2.84 2.85"]}, "curves_in_HSE06": {"columns": "x | Q in u½Å | the cell's energy in eV above its own minimum, of B_Si–F_C(+2) | of B_Si–F_C(+1). Brackets mark a point that the curve leaves out, as one charge's electrons are changing their state there or before it, and a dash one that wasn't obtained.", "points": ["-0.80 | -2.62 | 2.692 | 3.049", "-0.67 | -2.17 | 1.472 | 1.859", "-0.50 | -1.63 | 0.623 | 1.029", "-0.42 | -1.36 | 0.380 | 0.789", "0.00 | 0.00 | 0.000 | 0.362", "0.17 | 0.54 | 0.025 | 0.331", "0.33 | 1.08 | 0.081 | 0.293", "0.50 | 1.63 | 0.155 | 0.225", "0.67 | 2.17 | 0.246 | 0.131", "0.83 | 2.71 | 0.365 | 0.041", "1.00 | 3.25 | 0.538 | 0.000", "1.33 | 4.31 | 1.190 | 0.262", "1.66 | 5.40 | 2.711 | 1.437", "1.84 | 5.99 | 4.068 | 2.627"]}, "host_crystal": {"primitive_cell_Å": ["3.0779 0.0000 0.0000", "-1.5390 2.6655 0.0000", "0.0000 0.0000 10.0772"], "supercell_matrix": [[0, 4, 0], [2, -1, -1], [-5, -2, 0]], "nearest_image_Å": 12.3, "means_over_directions_in_r²SCAN": {"optical_permittivity": 6.64, "static_permittivity": 10.0, "mean_longitudinal_optical_phonon_meV": 121}, "masses_of_one_band_and_valley_in_HSE06": {"electron": {"density_of_states": 0.35, "harmonic_mean": 0.34}, "hole": {"density_of_states": 1.6, "harmonic_mean": 0.68}}}, "notes_on_the_results": {"notes_with_values_in_HSE06_unless_they_name_another_method": ["B_Si–F_C(+1) is never the lowest charge (a negative U), by at least 0.00 eV: +2 and 0 are equal at 1.77 eV from the valence band's edge, though their lowest states and its own aren't all on one kind of site.", "In HSE06, DD-r²SCAN, HISS and r²SCAN the level stops moving along the line before it reaches the conduction band. An excited state, which an extended curve may follow, or other motions could still take it there, so this doesn't show that electrons are captured slowly.", "In HSE06, DD-r²SCAN, HISS and r²SCAN the carrier moves to other atoms on the way to the conduction band, and the curves follow it. Its first orbital might still reach the band.", "In HSE06, DD-r²SCAN, HISS and r²SCAN an atom moves by over 0.6 Å, so one straight vibration describes the change only roughly."]}, "run_times": ["HSE06 relaxation and search for lower electronic states in our DFT code, 3 runs (160 atoms): 24 to 36 s each on one H100.", "HSE06 in our DFT code: both charges' relaxations, the points of both curves, and the searches for lower electronic states (160 atoms): 225 s on one H100.", "HSE06 relaxation of the perfect supercell, and band edges in the primitive cell, in our DFT code (160 atoms): 17 s on one H200.", "HSE06 electron–phonon couplings with the band edges in our DFT code (160 atoms): 160 s on one H100.", "DD-r²SCAN in our DFT code: both charges' relaxations, the points of both curves, and the searches for lower electronic states (160 atoms): 326 s on one H100.", "DD-r²SCAN relaxation of the perfect supercell, and band edges in the primitive cell, in our DFT code (160 atoms): 17 s on one H200.", "HISS in our DFT code: both charges' relaxations, the points of both curves, and the searches for lower electronic states (160 atoms): 300 s on one H100.", "HISS relaxation of the perfect supercell, and band edges in the primitive cell, in our DFT code (160 atoms): 24 s on one H200.", "r²SCAN in our DFT code: both charges' relaxations, the points of both curves, and the searches for lower electronic states (160 atoms): 1,601 s on 32 vCPUs (Intel Xeon 6975P-C).", "r²SCAN relaxation of the perfect supercell, and band edges in the primitive cell, in our DFT code (160 atoms): 28 s on 32 vCPUs (AMD EPYC)."]}